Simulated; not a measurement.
{"formula": "NaDySe2", "space_group": "R-3m", "property": "relaxed structure and formation energy", "method": {"name": "r²SCAN+rVV10", "program": "our DFT code", "known_error": "On compounds with a large volume per atom in our tests, it missed measured formation enthalpies by 0.06 eV per atom and volumes by 1.7% on average. Its competing phases and elements may have used one too. Put on one zero, their energies agreed within 0.13 meV per atom in nine of ten, but about one magnetic run in fifty ended in another state."}, "notes": ["A learned potential took the relaxation's first steps, and DFT finished it. No distortion of lower symmetry was looked for, except any that an order of spins or orbitals brings, so the crystal may be unstable against one.", "The hull is built from a list of measured and predicted phases of these elements, in the same method. Most of those were relaxed by a learned potential and then loosely by DFT, which in a few left the potential's cell as it was.", "Our list of phases has no other structure of this formula, so none was compared.", "Dy is calculated as trivalent, with its 4f electrons held in the core, so their moment and levels are left out. Its PAW file is pslibrary's, regenerated with an added f projector that was set by agreement with VASP.", "The gap in r²SCAN+rVV10 is usually too narrow, but the 4f levels that are left out, above all Pr's and Tb's, can really lie inside a wide gap, and make the real one narrower still."], "structure": {"cell": {"a": 4.103, "c": 20.584}, "sites": [["Na", "3a", 0, 0, 0], ["Dy", "3b", 0, 0, 0.5], ["Se", "6c", 0, 0, 0.2442]], "relaxed_in": "r²SCAN+rVV10", "before_relaxation": {"source": "a calculated one from the Materials Project", "space_group": "R-3m", "cell": {"a": 4.117, "c": 20.748}, "sites": [["Na", "3a", 0, 0, 0], ["Dy", "3b", 0, 0, 0.5], ["Se", "6c", 0, 0, 0.2438]]}}, "values": {"formation_energy_eV_per_atom": -1.991, "energy_above_hull_meV_per_atom": 0, "band_gap_eV": 2.17, "gap_is_direct": false, "least_direct_gap_eV": 3.13, "density_g_per_cm3": 5.7, "volume_Å3_per_atom": 25.01, "magnetic_order_without_4f_moments": "none", "dimensions_of_bonding": 3, "is_polar": false, "nearest_neighbours_Å": {"Dy–Se": 2.86, "Na–Se": 3.0}, "neighbours": {"Na": "6 Se at 3.00 Å [NaSe₆ octahedron, angles 86 to 94°]", "Dy": "6 Se at 2.86 Å [DySe₆ octahedron]", "Se": "3 Dy at 2.86 Å and 3 Na at 3.00 Å"}, "lowest_mixture_of_other_formulas": [{"formula": "Dy2Se3", "space_group": "Pnma", "share_of_atoms": 0.625, "formation_energy_eV_per_atom": -2.193, "structure_is_from": "the Materials Project"}, {"formula": "Na2Se", "space_group": "Fm-3m", "share_of_atoms": 0.375, "formation_energy_eV_per_atom": -1.253, "structure_is_from": "the Materials Project"}], "energy_above_that_mixture_meV_per_atom": -151}, "notes_on_the_results": {"notes": ["The formation energy is relative to bcc Na, hcp Dy (with weak ferromagnetic 5d moments in r²SCAN+rVV10; another order or stacking of that metal may lie slightly lower) and trigonal Se.", "The relaxed crystal is itself among the listed phases, one from the Materials Project, and the Materials Project or the COD lists a sample in its space group.", "Formation energies here have false steps from one lanthanide to the next. The energy above the hull mostly cancels these steps. These calculations overstate the lanthanides' contraction. In our r²SCAN tests against measured cells, insulators' volumes were typically 2% too large with Pr or Nd and 1 to 2% too small with Dy to Tm, against 0.5% too large with Y, La or Lu.", "No moments survive from a start with parallel spins.", "The band gap is indirect, from Γ to the zone-boundary point k = (0, 0.5, 1). The least direct gap lies at the zone-boundary point k = (0, 0.5, 1). Here k is in the reciprocal axes of the conventional cell."]}, "run_times": {"relaxation_and_ground_state": ["The learned potential PET-OMat, first guess at the structure, which DFT may not use (4 atoms): 7 s on 4 vCPUs (AMD EPYC).", "Our DFT code, r²SCAN+rVV10 single point, 2 runs (4 atoms): 6 s (108 k-points, spin-polarised) and 6 s (400 k-points) on 4 vCPUs (AMD EPYC).", "Our DFT code, r²SCAN+rVV10 relaxation (4 atoms, 108 k-points, 5 steps): 8 s on 4 vCPUs (AMD EPYC).", "Our DFT code, r²SCAN+rVV10 single point with band energies, 2 runs (4 atoms, 108 k-points): 5 s (bands at 9 k-points) and 6 s (bands at 68 k-points) on 4 vCPUs (AMD EPYC).", "Together these used 2.5 vCPU-minutes."]}}